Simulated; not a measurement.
{"formula": "MgVAs2O7", "space_group": "P2_1/c", "property": "effective masses", "method": {"name": "r²SCAN+U without spin–orbit coupling or phonons, as the bare bands' conductivity masses, averaged over each edge's carriers at 300 K", "program": "The DFT code and BoltzTraP2 26.3.1"}, "notes": ["A carrier's mass is the harmonic mean over directions.", "The distance to the next band is the least at one k-point, among the states within 0.1 eV of the edge.", "A density-of-states mass is that of one band with both spins which would hold as many carriers.", "The moments are held in their order, which a real crystal may have lost at 300 K. Another order, even of nearly the same energy, can halve or double a heavy mass.", "Values are capped at 50 mₑ. A heavier mass is only rough, and the interpolation's noise can make it far too light.", "These masses can depend strongly on the U, and with the same U two codes differed by a quarter in one of our tests. Real carriers in such a crystal may hop as small polarons, which are left out.", "Coordinates of k are in the reciprocal axes of the conventional cell.", "The remaining notes are on the crystal's structure and ground state.", "r²SCAN+U can choose the wrong magnetic order, or give one to a crystal that really has none.", "A U can give moments to a compound with one d electron that really has none, as it does the metal SrVO₃, and VO₂, whose ions really pair."], "caution": "Some of these results are doubtful; see the notes after them.", "values": {"electron_mass_mₑ": 12, "electron_masses_by_direction_mₑ": {"along b": 7.2, "at 8° from c": 12, "at 8° from the normal to the bc plane": "over 50"}, "electron_density_of_states_mass_mₑ": 6.0, "effective_density_of_conduction_states_at_300_K_per_cm3": 3.7e+20, "conduction_bottom_at": "Γ", "distance_to_the_next_conduction_band_of_its_spin_eV": 0.0, "distance_to_the_conduction_bottom_of_the_other_spin_eV": 0.65, "hole_mass_mₑ": 16, "hole_masses_by_direction_mₑ": {"at 12° from a": 8.6, "at 12° from the normal to the ab plane": 26, "along b": 27}, "hole_density_of_states_mass_mₑ": 7.8, "effective_density_of_valence_states_at_300_K_per_cm3": 5.5e+20, "valence_top_at": "zone-boundary point k = (0.5, 0, 0)", "distance_to_the_next_valence_band_of_its_spin_eV": 0.0, "distance_to_the_valence_top_of_the_other_spin_eV": 0.59}, "structure": {"cell": {"a": 7.809, "b": 8.01, "c": 10.544, "beta": 121.68}, "sites": [["Mg", "4e", 0.2302, 0.0732, 0.119], ["V", "4e", 0.3138, 0.0527, 0.7049], ["As", "4e", 0.0319, 0.7224, 0.7331], ["As", "4e", 0.4486, 0.7157, 0.0261], ["O", "4e", 0.0215, 0.5767, 0.6149], ["O", "4e", 0.1396, 0.6018, 0.219], ["O", "4e", 0.1773, 0.666, 0.9184], ["O", "4e", 0.1901, 0.2458, 0.7792], ["O", "4e", 0.2555, 0.1854, 0.5704], ["O", "4e", 0.4375, 0.5915, 0.6111], ["O", "4e", 0.491, 0.5892, 0.1773]], "relaxed_in": "r²SCAN+U (U = 1 eV on V)", "starting_structure": "a calculated one from the Materials Project"}, "ground_state": {"method": "r²SCAN+U", "program": "dft", "energy_above_hull_meV_per_atom": 70, "magnetic_order": "ferromagnetic", "kind_of_order_is_decided_in_this_method": false}, "notes_on_the_results": {"notes": ["Electrons, whose edge lies at Γ: 7.17 mₑ along b, 11.6 at 8° from c and 54 at 8° from the normal to the bc plane, with a harmonic mean of 12.3. Their density-of-states mass, that of one band with both spins which would hold as many carriers as all their valleys do, is 6.03 mₑ. At the edge's own wavevector, the next band of its spin lies 0.10 eV higher. Among the states within 0.1 eV of the edge, that vertical distance falls to zero. The other spin's edge lies about 0.65 eV higher.", "The gap of these bands, 2.15 eV, is well under HSE06's, 3.62, but HSE06 can overstate the gaps of such compounds, so either may be the nearer.", "The remaining notes are on the crystal's structure and ground state.", "The magnetic order is undecided, since the lowest states are too close to rank with confidence.", "The gap depends on the order: in r²SCAN+U and on the same k-points, another state, with opposed spins and no net moment, has a gap that is 0.09 eV wider."], "on_the_method": {"known_error": "We have no test on magnets or on bands as narrow as its electrons' and holes', whose masses depend strongly on the functional and the U, and whose real carriers often hop as small polarons."}}, "run_times": {"this_property": ["r²SCAN+U single point with band energies, 6 runs (44 atoms, 72 k-points, spin-polarised): from 51 s (bands at 1 k-point) to 6.7 min (bands at 212 k-points) on 16 vCPUs (Intel Xeon), summing to 19 min.", "BoltzTraP2, band interpolation and Boltzmann transport (44 atoms, 8 bands, 217 irreducible k-points): 5 s on 4 vCPUs (Intel Xeon).", "Together these used 5.0 vCPU-hours."]}}